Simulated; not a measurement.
{"formula": "SrIr2Zn", "space_group": "R-3m", "property": "electric field gradients and quadrupole couplings", "method": {"name": "r²SCAN", "program": "dft", "known_error": "These runs use the DFT code's usual PAW data, as the ground state did."}, "notes": ["The gradients are for atoms at rest. Vzz is the tensor's principal value of largest size. A coupling is the size of eQVzz/h, for the isotope's tabulated quadrupole moment Q (Stone, IAEA, INDC(NDS)-0833, 2021).", "Spin–orbit coupling is left out, which can move the gradients at and beside Ir. In our tests it moved some heavy elements' by next to nothing, and Bi's in Bi₂Se₃ by over half.", "The gradients are those of the magnetic state, whose order, uneven filling of the orbitals or slight distortion can give a site a gradient or an asymmetry that the structure's symmetry forbids. Where it makes a site's atoms differ, the largest is given. An NQR line leaves out the hyperfine field of that order, which would split it."], "caution": "Some of these results are doubtful; see the notes after them.", "values": {"sites": {"Sr": {"Vzz_1e21_V_per_m2": -12.5, "asymmetry": 0.0, "isotope": "87Sr", "quadrupole_coupling_size_MHz": 92.5, "highest_NQR_line_MHz": 15.4}, "Ir": {"Vzz_1e21_V_per_m2": 12.5, "asymmetry": 0.0, "Vzz_axis": "along c", "isotope": "191Ir", "quadrupole_coupling_size_MHz": 247, "highest_NQR_line_MHz": 123}, "Zn": {"Vzz_1e21_V_per_m2": 11.6, "asymmetry": 0.0, "isotope": "67Zn", "quadrupole_coupling_size_MHz": 34.1, "highest_NQR_line_MHz": 10.2}}}, "structure": {"cell": {"a": 4.414, "c": 16.207}, "sites": [["Sr", "3a", 0, 0, 0], ["Ir", "6c", 0, 0, 0.1778], ["Zn", "3b", 0, 0, 0.5]], "relaxed_in": "r²SCAN", "starting_structure": "a calculated one from the Alexandria database"}, "ground_state": {"method": "r²SCAN", "program": "dft", "energy_above_hull_meV_per_atom": 66, "magnetic_order": "ferromagnetic", "kind_of_order_is_decided_in_this_method": false}, "notes_on_the_results": {"notes": ["By Löwdin's projections in the DFT code, Ir's d orbitals hold 8.16 electrons, and dxy + dx²−y² − (dxz + dyz)/2 − dz² is −0.44, with z along the axis of Vzz. These counts move charge from anions to cations, so they compare only between sites with like neighbours, and to about 0.03 electron. A positive imbalance makes Vzz more positive, but uneven p orbitals, which aren't counted, often outweigh it.", "The gradient at Ir is less sure than the known error says.", "At Sr and Zn, a coarser mesh of k-points may change the gradient by up to a quarter, or by 0.04 × 10²¹ V/m² where it is small.", "The remaining notes are on the crystal's structure and ground state.", "The magnetic order is undecided, since the lowest states are too close to rank with confidence. DFT often gives a metal weak moments that the real one lacks, so this one's may not be real."]}, "run_times": {"this_property": ["r²SCAN single point with electric field gradients (4 atoms, 12,800 k-points, spin-polarised): 2.2 min on 16 vCPUs (Intel Xeon).", "r²SCAN single point with electric field gradients on a coarser k-mesh as a check (4 atoms, 5,324 k-points, spin-polarised): 3.1 min on 4 vCPUs (Intel Xeon).", "r²SCAN single point (4 atoms, 2,560 k-points, spin-polarised): 38 s on 16 vCPUs (AMD EPYC).", "Together these used 58 vCPU-minutes."]}}